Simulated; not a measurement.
{"formula": "MgSb4Se7", "space_group": "C2/m", "property": "infrared spectrum", "method": {"name": "r²SCAN+rVV10, from the harmonic vibrations at Γ and the Born charges, with the response to a field in r²SCAN", "program": "dft", "known_error": "In our tests of r²SCAN on 200 measured infrared and Raman lines of 41 crystals, half of the frequencies were within 1.6% and nine in ten within 7%, soft ones worst, but no intensity was compared with a measurement."}, "notes": ["By symmetry, the optical modes are 10Ag + 5Bg, seen in Raman spectra alone; and 6Au + 12Bu, seen in infrared spectra alone.", "Only a few kinds of bond are examined in naming a mode's motion, so it may also stretch others.", "The lines are at their harmonic, transverse frequencies, and a negative one is imaginary. Stability away from Γ wasn't calculated. Intensities are areas, averaged over directions and for a mole of the formula as it's written. A relative one has the largest as 100, and is null where symmetry forbids the line. Brackets give the direction of the field that is absorbed. Only the main shares of the kinetic energy are given.", "The values leave out spin–orbit coupling.", "The remaining notes are on the crystal's structure and ground state.", "Without spin–orbit coupling, a narrow gap in r²SCAN+rVV10 of a compound of Sb, Te, Hg or Tl can be too wide as well as too narrow.", "With spin–orbit coupling a gap in r²SCAN+rVV10 is usually too narrow, so it needn't be nearer the real one than the gap without."], "caution": "Some of these results are doubtful; see the notes after them.", "structure": {"cell": {"a": 13.326, "b": 4.019, "c": 12.478, "beta": 105.13}, "sites": [["Mg", "2a", 0, 0, 0], ["Sb", "4i", 0.1251, 0, 0.4384], ["Sb", "4i", 0.3304, 0, 0.155], ["Se", "2d", 0, 0.5, 0.5], ["Se", "4i", 0.0262, 0, 0.7974], ["Se", "4i", 0.2599, 0, 0.6401], ["Se", "4i", 0.3503, 0, 0.9516]], "relaxed_in": "r²SCAN+rVV10", "starting_structure": "a calculated one, made by putting other elements into a structure from the Materials Project or the Crystallography Open Database and relaxing it with the learned potential PET-OMat"}, "values": {"infrared_active_lines": 18, "strongest_line_cm-1": null, "as_calculated_for_the_unstable_structure": {"strongest_line_cm-1": null, "its_intensity_km_per_mol": null, "total_intensity_km_per_mol": 8439, "highest_polar_longitudinal_frequency_cm-1": 298, "lines": [{"frequency_cm-1": -41, "symmetry": "Au (∥ b)", "relative_intensity": 100, "raman_active": false, "kinetic_energy": "Se 53%, Sb 47%", "motion": "stretches Sb–Se"}, {"frequency_cm-1": 12, "symmetry": "Bu (⊥ b)", "relative_intensity": 3, "raman_active": false, "kinetic_energy": "Se 76%, Sb 23%"}, {"frequency_cm-1": 22, "symmetry": "Au (∥ b)", "relative_intensity": 0, "raman_active": false, "kinetic_energy": "Sb 54%, Se 44%"}, {"frequency_cm-1": 37, "symmetry": "Bu (⊥ b)", "relative_intensity": 16, "raman_active": false, "kinetic_energy": "Se 52%, Sb 47%"}, {"frequency_cm-1": 39, "symmetry": "Bg", "relative_intensity": null, "raman_active": true, "kinetic_energy": "Sb 83%, Se 17%"}, {"frequency_cm-1": 44, "symmetry": "Bu (⊥ b)", "relative_intensity": 9, "raman_active": false, "kinetic_energy": "Sb 55%, Se 45%"}, {"frequency_cm-1": 63, "symmetry": "Ag", "relative_intensity": null, "raman_active": true, "kinetic_energy": "Sb 68%, Se 32%"}, {"frequency_cm-1": 74, "symmetry": "Ag", "relative_intensity": null, "raman_active": true, "kinetic_energy": "Se 50%, Sb 50%"}, {"frequency_cm-1": 78, "symmetry": "Au (∥ b)", "relative_intensity": 18, "raman_active": false, "kinetic_energy": "Se 55%, Sb 40%"}, {"frequency_cm-1": 80, "symmetry": "Bu (⊥ b)", "relative_intensity": 7, "raman_active": false, "kinetic_energy": "Se 74%, Sb 16%"}, {"frequency_cm-1": 81, "symmetry": "Bg", "relative_intensity": null, "raman_active": true, "kinetic_energy": "Sb 93%"}, {"frequency_cm-1": 86, "symmetry": "Ag", "relative_intensity": null, "raman_active": true, "kinetic_energy": "Sb 65%, Se 35%"}, {"frequency_cm-1": 103, "symmetry": "Bu (⊥ b)", "relative_intensity": 38, "raman_active": false, "kinetic_energy": "Se 67%, Sb 32%", "motion": "stretches Sb–Se"}, {"frequency_cm-1": 112, "symmetry": "Bg", "relative_intensity": null, "raman_active": true, "kinetic_energy": "Se 98%"}, {"frequency_cm-1": 114, "symmetry": "Bg", "relative_intensity": null, "raman_active": true, "kinetic_energy": "Se 95%"}, {"frequency_cm-1": 114, "symmetry": "Ag", "relative_intensity": null, "raman_active": true, "kinetic_energy": "Se 88%"}, {"frequency_cm-1": 124, "symmetry": "Ag", "relative_intensity": null, "raman_active": true, "kinetic_energy": "Se 59%, Sb 41%"}, {"frequency_cm-1": 131, "symmetry": "Au (∥ b)", "relative_intensity": 24, "raman_active": false, "kinetic_energy": "Se 76%", "motion": "stretches Sb–Se"}, {"frequency_cm-1": 137, "symmetry": "Bu (⊥ b)", "relative_intensity": 3, "raman_active": false, "kinetic_energy": "Se 77%, Sb 19%"}, {"frequency_cm-1": 142, "symmetry": "Bg", "relative_intensity": null, "raman_active": true, "kinetic_energy": "Se 83%, Sb 17%", "motion": "stretches Sb–Se"}, {"frequency_cm-1": 144, "symmetry": "Au (∥ b)", "relative_intensity": 2, "raman_active": false, "kinetic_energy": "Se 100%", "motion": "stretches Sb–Se"}, {"frequency_cm-1": 147, "symmetry": "Ag", "relative_intensity": null, "raman_active": true, "kinetic_energy": "Se 60%, Sb 40%", "motion": "stretches Sb–Se"}, {"frequency_cm-1": 161, "symmetry": "Ag", "relative_intensity": null, "raman_active": true, "kinetic_energy": "Se 98%"}, {"frequency_cm-1": 161, "symmetry": "Bu (⊥ b)", "relative_intensity": 0, "raman_active": false, "kinetic_energy": "Se 97%", "motion": "stretches Sb–Se"}, {"frequency_cm-1": 172, "symmetry": "Bu (⊥ b)", "relative_intensity": 22, "raman_active": false, "kinetic_energy": "Se 51%, Mg 31%, Sb 17%", "motion": "stretches Sb–Se"}, {"frequency_cm-1": 179, "symmetry": "Au (∥ b)", "relative_intensity": 7, "raman_active": false, "kinetic_energy": "Mg 78%, Se 20%", "motion": "stretches Mg–Se"}, {"frequency_cm-1": 179, "symmetry": "Bu (⊥ b)", "relative_intensity": 17, "raman_active": false, "kinetic_energy": "Se 51%, Sb 26%, Mg 23%", "motion": "stretches Sb–Se"}, {"frequency_cm-1": 183, "symmetry": "Ag", "relative_intensity": null, "raman_active": true, "kinetic_energy": "Se 51%, Sb 49%", "motion": "stretches Sb–Se"}, {"frequency_cm-1": 194, "symmetry": "Ag", "relative_intensity": null, "raman_active": true, "kinetic_energy": "Se 61%, Sb 39%", "motion": "stretches Sb–Se"}, {"frequency_cm-1": 199, "symmetry": "Bu (⊥ b)", "relative_intensity": 2, "raman_active": false, "kinetic_energy": "Se 53%, Sb 37%", "motion": "stretches Sb–Se"}, {"frequency_cm-1": 204, "symmetry": "Ag", "relative_intensity": null, "raman_active": true, "kinetic_energy": "Se 66%, Sb 34%", "motion": "stretches Sb–Se"}, {"frequency_cm-1": 227, "symmetry": "Bu (⊥ b)", "relative_intensity": 2, "raman_active": false, "kinetic_energy": "Se 40%, Sb 32%, Mg 28%", "motion": "stretches Sb–Se and Mg–Se"}, {"frequency_cm-1": 291, "symmetry": "Bu (⊥ b)", "relative_intensity": 9, "raman_active": false, "kinetic_energy": "Mg 85%", "motion": "stretches Mg–Se"}]}}, "ground_state": {"method": "r²SCAN+rVV10", "program": "dft", "energy_above_hull_meV_per_atom": 13, "magnetic_order": "none"}, "notes_on_the_results": {"notes": ["The mode at 41i cm⁻¹ would give the strongest line if its frequency were real. No line or strength counts as a value, since the structure is unstable.", "The Born charges, as means over directions and each element's atoms, are 2.63 for Mg, 5.46 for Sb and −3.50 for Se. A line's dipole needn't follow from the mean Born charges, since their principal values run from 1.36 to 3.74 for Mg, from 2.94 to 9.28 for Sb and from −8.49 to −0.90 for Se.", "An imaginary frequency means that in r²SCAN+rVV10 the crystal would distort along that vibration. Moving the atoms along the vibration at 41i cm⁻¹ would lower the space group to C2."]}, "run_times": {"this_property": ["r²SCAN+rVV10 finite-difference Γ-point phonons with their ground state (12 atoms, 120 k-points): 6.4 min on 16 vCPUs (Intel Xeon).", "r²SCAN DFPT permittivity and Born charges with their ground state (12 atoms, 120 k-points, further k-points of its own for the field's response): 2.8 min on 16 vCPUs (AMD EPYC).", "Together these used 2.4 vCPU-hours."]}}